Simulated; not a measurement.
{"formula": "Ca2MgWO6", "space_group": "P2_1/c", "property": "orbital make-up of the electronic states", "method": {"name": "r²SCAN, with Löwdin's projections of the states", "program": "our DFT code", "known_error": "In our tests on 61 crystals, our DFT code and VASP agreed within 0.05 eV on a centre and 1 point on a share nine times in ten, but another choice of orbitals often changes a share by 10 to 60% of itself, and typically moves a centre by 0.1 eV, or by 0.3 for an early metal's d and 0.7 for a metal's p."}, "notes": ["Our DFT code projects the states on free atoms' orbitals, made orthogonal by Löwdin's method, and our own script averages over energy, so counts and shares are approximate.", "A shell's centre is the mean energy of the middle 80% of its filled states, over all its element's atoms, and its marks are the means around their 10% and 90% points. Its count includes its share of the bonds, so a formally empty shell has one too.", "What a shell has below the lowest energy that is counted, as in the 2s bands of N, O and F, is left out, so its count can be short.", "Energies are from the valence-band top, and states are counted down to −12 eV. A shell may have gaps between its marks, so its centre is a mean and needn't be a level. Weight in a distant band can pull a mark far out, and the centre too.", "The shares of the highest filled and the lowest empty state are means over any states that are degenerate with them. Those within 0.3 eV can differ, since a flatter band nearby can outweigh that state.", "The rest of the states lies in shells that aren't named, such as most elements' outer s, or in no orbital, as between the atoms. Most metals' empty p shells aren't projected on, so their neighbours' counts and shares take in part of that weight.", "The empty d shell of Ca is projected on for the shares, and not for the counts.", "The d shell of Ca is wide enough to take in part of the neighbours' states, so its weight in the filled states can be too high.", "These states are calculated without spin–orbit coupling, which would split W 5d.", "The remaining notes are on the crystal's structure and ground state.", "In a wide-gap oxide of Ti, V, Nb, Ta, Mo or W, the gap in r²SCAN is typically 0 to 15% below the measured edge of absorption, by our tests."], "values": {"filled_shells": {"W 5d": {"electrons_per_atom": 3.1, "centre_eV": -3.92, "lower_mark_eV": -4.6, "upper_mark_eV": -3.0}, "O 2p": {"electrons_per_atom": 5.1, "centre_eV": -1.8, "lower_mark_eV": -4.2, "upper_mark_eV": -0.2}}, "shares_within_0.3_eV_of_the_valence_band_top_percent": {"O 2p": 96, "Ca 3d": 2, "the rest": 2}, "shares_within_0.3_eV_of_the_conduction_band_bottom_percent": {"W 5d": 63, "O 2p": 26, "Ca 3d": 6, "the rest": 6}, "shares_of_the_highest_filled_state_percent": {"O 2p": 97, "Ca 3d": 2, "the rest": 1}, "shares_of_the_lowest_empty_state_percent": {"W 5d": 64, "O 2p": 23, "Ca 3d": 5, "the rest": 7}}, "structure": {"cell": {"a": 5.402, "b": 5.555, "c": 9.397, "beta": 124.95}, "sites": [["Ca", "4e", 0.2364, 0.0508, 0.7479], ["Mg", "2a", 0, 0, 0], ["W", "2d", 0.5, 0, 0.5], ["O", "4e", 0.1701, 0.1953, 0.4564], ["O", "4e", 0.2591, 0.7162, 0.451], ["O", "4e", 0.3481, 0.0276, 0.2595]], "relaxed_in": "r²SCAN", "starting_structure": "a measured one from the Crystallography Open Database"}, "ground_state": {"method": "r²SCAN", "program": "our DFT code", "energy_above_hull_meV_per_atom": 0, "magnetic_order": "none"}, "run_times": {"this_property": ["Our DFT code, r²SCAN single point with density of states, 2 runs (20 atoms, 100 k-points, 800-point k-mesh for the density of states): 20 to 21 s each on 16 vCPUs (AMD EPYC).", "Of these, the runs added for the analysis of the shells used 5.3 vCPU-minutes.", "Of these, the runs added for the analysis of the band edges used 5.6 vCPU-minutes."]}}